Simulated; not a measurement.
{"property": "binding energies and charge levels of a defect pair", "host": "silicon", "formula": "Si", "space_group": "Fd-3m", "defect": "Ge on a site of Si next to an interstitial N", "symbol": "Ge_Si–N_i", "method": "The defects' values and the gaps are calculated by DFT, and not measured. The main ones are the hybrid HSE06's, with r²SCAN's beside them where those were obtained. The program is the DFT code, a plane-wave PAW code, at 420 eV, with one mean-value k-point in each supercell. In every functional the cell is held at r²SCAN's lattice, and the host's sites and the distances between them are r²SCAN's. At each charge r²SCAN relaxed many starts in the small cell (sites, bonds made or broken, spins and random moves), and the best of those in the main cell. HSE06 then relaxed the best few at the charges that might be stable, with further starts where a carrier might settle on one atom. In the main cell the lowest states' energies add r²SCAN's change from that k-point to a 2×2×2 mesh. Charged cells have Kumagai and Oba's correction (Phys. Rev. B 89, 195205), by our own code, with the static permittivity. Band edges are the perfect crystal's in the same functional, a hybrid's from a coarse mesh plus r²SCAN's change to a fine one, and they aren't shifted to the measured gap. As a check of the size, r²SCAN's lowest structures were relaxed again in the large cell. There is no spin–orbit coupling, dispersion term or vibrational energy. Each run's spin is collinear and fixed. Open shells with no net spin were tried only on dangling bonds in a covalent crystal, or where some moments had turned over by themselves. Holes on separate anions were mostly tried only with parallel spins, so their net spin is undecided.", "known_error": "Against 60 measured levels of pairs, most of them in Si and none a deep one in an oxide, this method's HSE06 missed by 0.09 eV on average and by at most 0.42, so close levels or spins may be in the wrong order, and 14 of the 60 came out metastable or at or beyond a band's edge. Against 18 measured binding energies HSE06 missed by 0.21 eV on average and by at most 0.74, nearly always binding too strongly. Other functionals' values weren't checked against measurements. Levels in wide-gap oxides and nitrides are probably less sure, since they move with the share of exact exchange. The large cell moved about 95% of r²SCAN's levels and bindings by 0.09 eV or less, though it tends to move a layered host's further. Searching 61 defects again, with three times the random moves, found a lower state in HSE06 for 5 of them, by 0.2 to 0.5 eV, and at 7 of 183 stable charges.", "definitions": "The two parts are nearest neighbours of their kinds of site, and an interstitial lies beside its partner or on an atom beside it. A binding energy is the separate parts' energy less the pair's, so it's positive where they attract. At a fixed charge the parts share it in the cheapest way that their counted states allow, which may leave a hole (h⁺) or an electron (e⁻) to the crystal. At a given Fermi level each has its own stable charge, and electrons come and go at that level. A neutral defect is the lowest of its neutral state and its charged ones with their carriers given to the crystal, at the band's edge or self-trapped. Each charge has the lowest sites, shape and spin that were found for it, so a level may join states on unlike sites. Levels are thermodynamic. Stable charges, structures and unlabelled values are HSE06's. A level at or just beyond an edge is of a localised state, and may lie inside the real gap, above all where HSE06's is too narrow. Another functional's values are for the same charges, from its own valence band, and may lie outside its own gap. They're left out where no such state was obtained in it, or its lowest isn't counted. A state isn't counted if a carrier has over 30% of its weight spread on the far half of the atoms, so shallow, hydrogen-like levels are missing, and such a donor or acceptor shows as charged across the gap. Nor is one in which the host breaks down at an extreme charge, by joining its anions with more holes than the parts bring or by further atoms leaving their sites, though most that have a milder charge's shape do count, as do most pairs with v_O at +2. Such states weren't searched in full. A state's energy is its cell's less the perfect cell's, with its electrons exchanged at the valence band's top and no reservoir for its atoms. Its nearest atoms are in Å from its middle. An atom's moment is the spin in its share of the cell, which can be a neighbour's dangling bond's. A small v is a vacancy.", "notes_with_values_in_HSE06_unless_they_name_another_method": [], "band_gap_eV": {"HSE06": 1.14, "r2SCAN": 0.77}, "binding_energies": {"at_fixed_charge": [{"reaction": "Ge_Si(0) + N_i(+1) → Ge_Si–N_i(+1)", "binding_eV": {"HSE06": 0.1, "r2SCAN": 0.1, "r2SCAN_in_the_large_cell": 0.1}}, {"reaction": "Ge_Si(0) + N_i(0) → Ge_Si–N_i(0)", "binding_eV": {"HSE06": 0.09, "r2SCAN": 0.08, "r2SCAN_in_the_large_cell": 0.08}}, {"reaction": "Ge_Si(0) + N_i(-1) → Ge_Si–N_i(-1)", "binding_eV": {"HSE06": 0.02, "r2SCAN": 0.02, "r2SCAN_in_the_large_cell": 0.02}}], "by_fermi_level_in_HSE06": [{"fermi_level": "the valence band's top", "reaction": "Ge_Si(0) + N_i(+1) → Ge_Si–N_i(+1)", "binding_eV": {"HSE06": 0.1}}, {"fermi_level": "mid-gap", "reaction": "Ge_Si(0) + N_i(0) → Ge_Si–N_i(0)", "binding_eV": {"HSE06": 0.09}}, {"fermi_level": "the conduction band's bottom", "reaction": "Ge_Si(0) + N_i(-1) → Ge_Si–N_i(-1)", "binding_eV": {"HSE06": 0.02}}], "between_neutral_defects_in_HSE06": {"binding_eV": {"HSE06": 0.09}, "with_their_carriers_in_the_crystal": []}}, "stable_charges_in_HSE06": [1, 0, -1], "charge_transition_levels": [{"transition": "(+1/0)", "above_valence_band_eV": {"HSE06": 0.51, "r2SCAN": 0.25, "r2SCAN_in_the_large_cell": 0.26}, "below_conduction_band_in_HSE06_eV": 0.63}, {"transition": "(0/-1)", "above_valence_band_eV": {"HSE06": 0.93, "r2SCAN": 0.64, "r2SCAN_in_the_large_cell": 0.63}, "below_conduction_band_in_HSE06_eV": 0.21}], "parts_alone": {"Ge_Si": {"stable_charges_in_HSE06": [0], "charge_transition_levels": []}, "N_i": {"stable_charges_in_HSE06": [1, 0, -1], "charge_transition_levels": [{"transition": "(+1/0)", "above_valence_band_eV": {"HSE06": 0.5, "r2SCAN": 0.23, "r2SCAN_in_the_large_cell": 0.24}, "below_conduction_band_in_HSE06_eV": 0.65}, {"transition": "(0/-1)", "above_valence_band_eV": {"HSE06": 0.86, "r2SCAN": 0.58, "r2SCAN_in_the_large_cell": 0.57}, "below_conduction_band_in_HSE06_eV": 0.28}]}}, "states": [{"method": "HSE06, with r²SCAN's change to the finer mesh in its energy", "charge": 1, "stable_for_fermi_levels_eV": [0.0, 0.51], "net_spin_μB": 0, "structure": "One N lies between the sites, with 3 Si at 1.69 to 1.78 Å. One Ge lies on a 4-fold site of Si, with 4 Si at 2.41 to 2.53 Å. Those two atoms are 3.76 Å apart.", "energy_eV": {"HSE06": -4042.481}, "of_which_Kumagai_Oba_correction_eV": 0.137, "nearest_atoms": ["N 1.28 -1.28 -0.52", "Ge -1.28 1.28 0.52", "Si 1.21 -1.22 1.16", "Si 0.09 -0.09 -1.11", "Si 2.47 -2.47 -1.08", "Si -0.05 2.82 1.91", "Si -2.82 0.05 1.91", "Si -2.74 2.74 -0.84", "Si 4.03 -1.22 -2.28", "Si 1.22 -4.03 -2.28", "Si -1.51 -1.31 -2.28", "Si 1.31 1.51 -2.28"], "next_state_found": {"method": "HSE06, with r²SCAN's change to the finer mesh in its energy", "higher_by_eV": {"HSE06": 0.11}, "net_spin_μB": 0, "structure": "One N lies between the sites, with 3 Si at 1.69 to 1.78 Å. One Ge lies on a 4-fold site of Si, with 4 Si at 2.37 to 2.39 Å. Those two atoms are 3.30 Å apart."}}, {"method": "HSE06, with r²SCAN's change to the finer mesh in its energy", "charge": 0, "stable_for_fermi_levels_eV": [0.51, 0.93], "net_spin_μB": 1, "structure": "One N lies between the sites, with 3 Si at 1.72 to 1.77 Å. One Ge lies on a 4-fold site of Si, with 4 Si at 2.41 to 2.49 Å. Those two atoms are 3.75 Å apart. Its largest moments, in μB, are 0.44 on Si.", "energy_eV": {"HSE06": -4041.969}, "of_which_Kumagai_Oba_correction_eV": 0, "nearest_atoms": ["N 1.28 -1.28 -0.50", "Ge -1.28 1.28 0.50", "Si 1.50 -1.49 1.19", "Si 0.10 -0.10 -1.06", "Si 2.46 -2.46 -1.09", "Si -0.05 2.80 1.91", "Si -2.80 0.06 1.92", "Si -2.74 2.74 -0.82", "Si 1.22 -4.03 -2.28", "Si -1.49 -1.31 -2.27", "Si 4.03 -1.22 -2.28", "Si 1.31 1.49 -2.27"], "next_state_found": {"method": "HSE06, with r²SCAN's change to the finer mesh in its energy", "higher_by_eV": {"HSE06": 0.1}, "net_spin_μB": 1, "structure": "One N lies between the sites, with 3 Si at 1.73 to 1.77 Å. One Ge lies on a 4-fold site of Si, with 4 Si at 2.37 to 2.40 Å. Those two atoms are 3.28 Å apart. Its largest moments, in μB, are 0.43 on Si."}}, {"method": "HSE06, with r²SCAN's change to the finer mesh in its energy", "charge": -1, "stable_for_fermi_levels_eV": [0.93, 1.14], "net_spin_μB": 0, "structure": "One N lies between the sites, with 2 Si at 1.64 Å. One Ge lies on a 4-fold site of Si, with 4 Si at 2.38 to 2.40 Å. Those two atoms are 3.48 Å apart. Of the host's other atoms, these have drawn apart: Si–Si from 2.36 to 3.08 Å.", "energy_eV": {"HSE06": -4041.037}, "of_which_Kumagai_Oba_correction_eV": 0.068, "nearest_atoms": ["N -0.56 -1.06 -1.26", "Ge 0.56 1.06 1.26", "Si -1.07 -0.16 0.01", "Si 0.76 -1.90 -1.75", "Si -0.81 2.44 2.64", "Si 1.97 -0.34 2.60", "Si 1.96 2.39 -0.15", "Si -0.68 -3.20 -2.99", "Si -2.28 1.19 -1.42", "Si -2.22 -1.65 1.35", "Si 2.07 -0.37 -2.93"], "next_state_found": {"method": "HSE06, with r²SCAN's change to the finer mesh in its energy", "higher_by_eV": {"HSE06": 0.1}, "net_spin_μB": 0, "structure": "One N lies between the sites, with 3 Si at 1.71 to 1.84 Å. One Ge lies on a 4-fold site of Si, with 4 Si at 2.40 to 2.53 Å. Those two atoms are 4.13 Å apart. Of the host's other atoms, these have drawn apart: Si–Si from 2.36 to 3.08 Å."}}], "search": {"charges_tried": [-3, -2, -1, 0, 1, 2, 3], "r2SCAN_relaxations_in_the_small_cell": 451, "r2SCAN_relaxations_in_the_main_cell": 32, "HSE06_relaxations": 15}, "host_crystal": {"lattice": "relaxed in r²SCAN", "primitive_cell_Å": ["0.0000 2.7221 -2.7221", "-2.7221 -2.7221 0.0000", "0.0000 2.7221 2.7221"], "atoms_Å": ["Si -2.0415 0.6805 -2.0416", "Si -0.6805 2.0416 2.0416"], "static_permittivity_in_r2SCAN_xx_yy_zz": [11.7, 11.7, 11.7], "supercells": {"small": {"atoms": 64, "nearest_image_Å": 10.9}, "main": {"atoms": 216, "nearest_image_Å": 16.3, "matrix": [[-3, -6, -3], [-3, 0, 3], [-3, 0, -3]], "k_point": [0.23, -0.23, -0.25]}, "large": {"atoms": 512, "nearest_image_Å": 21.8}}}, "run_times": ["search of many r²SCAN relaxations, four at a time, in the small cell, 10 runs (64 to 65 atoms): 567 to 1,286 s each on 16 vCPUs (AMD EPYC, Intel Xeon).", "r²SCAN relaxation, in the main cell, 33 runs: 70 to 410 s each on 8 vCPUs (AMD EPYC, Intel Xeon).", "HSE06 band edges, in the primitive cell (2 atoms): 7 s on 32 vCPUs (AMD EPYC).", "r²SCAN band edges, in the primitive cell, 2 runs (2 atoms): 6 to 14 s each on 32 vCPUs (AMD EPYC).", "HSE06 relaxation, in the main cell, 16 runs: 7 to 19 s each on one H100.", "r²SCAN single point, in the main cell on 2×2×2 k-points, 19 runs: 87 to 311 s each on 16 vCPUs (AMD EPYC).", "r²SCAN single point, in the main cell, 9 runs: 56 to 165 s each on 8 vCPUs (AMD EPYC, Intel Xeon).", "r²SCAN relaxation, in the large cell: 113 s on 32 vCPUs (AMD EPYC).", "r²SCAN relaxation, in the large cell, 3 runs: 9 to 15 s each on one H100."]}